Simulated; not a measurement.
{"formula": "UGeSe", "space_group": "I4/mmm", "property": "optical response and colour of a metal", "method": {"name": "r²SCAN", "program": "dft", "known_error": "In our tests on 21 metals, its reflectance near 633 nm missed the measured one by 4 percentage points in the median, but by 19 to 28 in copper, TiN and AuAl₂, and in an earlier test by 38 in VN."}, "notes": ["The spectrum is that of independent particles, without local fields or spin–orbit coupling. The free electrons' damping isn't calculated, but taken as 0.1 eV. The transitions between bands are smeared by 0.1 eV, and their lifetimes, which would smooth peaks and dips, are left out.", "A reflectance is a flat surface's at normal incidence, and the colour is that of its mirror reflection in daylight. They and ε are means over polarisations. The film is free-standing and has that mean ε, and the sunlight is AM1.5G. The sphere is far smaller than the wavelength, and a value for a range is a mean over photon energy. The dip is the lowest clear local minimum from 390 to 750 nm, and its place is only rough.", "These are the figures of the magnetic order that is given, and can change much with that order. The plasma energy and colour can be far off if the moments are false. Correlation, which makes the electrons of a narrow f band heavier, is left out, so the real plasma energies are probably lower. r²SCAN misplaces the f levels of uranium, so the transitions from or to them are unreliable.", "The lowest plasmon is taken as the first energy at which ε₁ rises through zero with an ε₂ under 2, or under 5 if that zero is sharp. The strongest peak of energy loss can lie far higher. Over 8 eV ε₁ often grazes zero, so the plasmon can be many eV wide, and another zero could have counted. Its energy hasn't been tested against measurement.", "The remaining notes are on the crystal's structure and ground state.", "A partly filled 5f shell has several states in r²SCAN, and a calculation can end in one that is up to 0.1 eV per atom above the lowest, with another gap and another ranking of the magnetic orders. In our tests, r²SCAN's volumes for metals with moments on uranium ran from 4% too small to 7% too large.", "DFT can miss strong correlation in the 5f bands of uranium, so the real states at the Fermi level may be quite different.", "r²SCAN can give a metal moments that are too large, or that the real one lacks, and can choose the wrong order."], "caution": "The crystal's structure or ground state is in some doubt; see the notes after the results.", "structure": {"cell": {"a": 3.95, "c": 17.391}, "sites": [["U", "4e", 0, 0, 0.1336], ["Ge", "4c", 0, 0.5, 0], ["Se", "4e", 0, 0, 0.3124]], "relaxed_in": "r²SCAN", "starting_structure": "a measured one from the Crystallography Open Database"}, "values": {"unscreened_plasma_energy_of_free_electrons_eV": 1.55, "least_unscreened_plasma_energy_over_polarisations_eV": 0.92, "polarisation_of_plasmon_and_onset": "across c", "lowest_plasmon_eV": 17.76, "interband_onset_eV": null, "reflectance_percent": {"450 nm": 34, "550 nm": 37, "633 nm": 43, "650 nm": 42}, "permittivity_at_633_nm": {"ε1": 3.8, "ε2": 12}, "dip_in_reflectance": {"wavelength_nm": 480, "reflectance_percent": 32}, "interband_ε2": {"0.5 eV": 23, "0.75 eV": 22, "1 eV": 46, "1.25 eV": 27, "1.5 eV": 16, "2 eV": 12, "3 eV": 9.0, "5 eV": 12}, "colour_CIELAB": {"L*": 68, "a*": 4, "b*": 6, "C*": 7}, "sunlight_absorbed_by_an_opaque_piece_percent": 53, "daylight_through_a_10_nm_film_percent": 42, "width_of_hyperbolic_range_eV": 0.0, "absorption_of_a_small_sphere_in_water_um2_per_um3": {"400 to 700 nm": 15, "700 to 1350 nm": 5.9}, "mean_interband_ε2_from_800_to_2500_nm": 27}, "ground_state": {"method": "r²SCAN", "program": "dft", "energy_above_hull_meV_per_atom": 9, "magnetic_order": "antiferromagnetic", "kind_of_order_is_decided_in_this_method": false}, "notes_on_the_results": {"notes": ["The free electrons' plasma energy is 1.55 eV (1.8 across c and 0.9 along c). The plasmon is given for light polarised across c, where the crystal conducts best. That polarisation's ε₁ first rises through zero at 0.52 eV, but with an ε₂ of 29 that is too damped to count as a plasmon. The lowest zero that is sharp, or has little loss, is the plasmon at 17.76 eV.", "Up to 8 eV, the mean ε₂ of the transitions between bands has local peaks of 46 at 1.0 eV and 13 at 3.8 eV. For light polarised across c, the ε₂ of the transitions between bands is already over 1 at 0.3 eV, the lowest energy that is looked at, so no onset is given. A clear window, in which it stays under 1 just above the plasmon, is looked for only where the plasmon lies under 5 eV.", "At 633 nm, depending on the polarisation, it reflects 45% across c and 39% along c, a contrast of 6 points.", "Between 0.5 and 5 eV, a small sphere of it in water absorbs with its most prominent peak at 2.48 eV, where its cross-section for each volume is 17 μm² per μm³ and ε is 2.7 + 8.1i for the polarisation that absorbs most. By 5 eV that cross-section has risen further, to 38. The sphere's plasmon needs ε₁ near −3.5 and a small ε₂.", "From 5.60 eV to 6.56 eV, ε₁ is negative for one polarisation and positive for another, and that is the widest of several such stretches. But to count as hyperbolic it has to be larger in size than ε₂ in both, and no such range is 0.05 eV wide. Within that stretch it comes nearest at 5.83 eV, where ε is 1.2 + 8.2i across c and −2.1 + 14i along c.", "The remaining notes are on the crystal's structure and ground state.", "The ground state's moments on uranium are the spins alone, without the orbital moments that spin–orbit coupling brings. The real moments on uranium, and their order, may be quite different, and in many such metals they vanish.", "The magnetic order is undecided, since the lowest states are too close to rank with confidence."]}, "run_times": {"this_property": ["r²SCAN single point with independent-particle optics (6 atoms, 800 k-points, 63 empty bands, spin-polarised): 41 min on 16 vCPUs (Intel Xeon)."]}}